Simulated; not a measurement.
{"title": "A matched pair for the selective deposition of HfO₂: Hf(NMe₂)₄, with no inhibitor, on NH-covered TiN and on HfO₂", "precursor": "Hf(NMe₂)₄ [tetrakis(dimethylamido)hafnium]", "series": ["Selective deposition: Hf(NMe₂)₄ [tetrakis(dimethylamido)hafnium], with no inhibitor, on two surfaces. The first is each member in turn, and the second is amorphous HfO₂ with 6.7 OH per nm²"], "method": "Plane-wave PAW DFT, on periodic slabs. Learned potentials quenched any glass and proposed the poses and paths, and r²SCAN+rVV10 refined the lowest, so it gives the structures, bond lengths and charges. The other functionals' energies are single points on those structures, with hybrids only where the slab has a gap. A lower pose or path may exist, and only a few sorts of first reaction were searched.", "known_errors": "Such calculations failed our test of whether they predict a measured selectivity. A kinetic rule, which we fixed beforehand, turned their energies into a call of growth on one surface, on the other, or with no selectivity. It was right for 22 of 50 published cases (44%), where always saying “no selectivity” is right for 25. Of the 25 selective cases it got 6 and had 3 backwards, and it called 9 of the other 25 selective. Where all the functionals agreed it was right for 19 of 38. On 24 further cases it got 11, as does that same guess. This tests the slabs, the energies and that rule together, and says nothing of any one energy's accuracy. The simpler comparisons of rates that are given here weren't tested themselves, and neither they nor the methods' agreement should be read as a forecast of whether or where a film grows. Each surface is one small, ideal patch, which is taken to stay as it is. A rate is that of the most reactive site that was found, however scarce, so a face with few such sites can seem as reactive as one with many. Steps, grain boundaries, dirt, later reactions, the precursor's decomposition in the gas and the growth of nuclei are left out, so a ratio of first steps' rates isn't a film's selectivity. This method's transition states missed our check against measurements: r²SCAN+rVV10 put 18 of 19, mostly of small molecules on silicon and metals, lower against the gas than experiments do, and was off by 0.38 eV on average (76% of their mean size, or 3.7 decades in a rate at 250 °C), and rev-vdW-DF2 by 0.30 eV (59%). A second check judged r²SCAN+rVV10's mean errors by pass marks that we fixed beforehand. Its measurements are mostly of small molecules, and its desorptions mostly of weakly bound ones, near 200 K. The 55 free-energy barriers to desorption from metals were 22% off, mostly too high, which passes, but is no better than guessing one value for all (rev-vdW-DF2 was 30% off, mostly too low, and misses). Without Au and Ag r²SCAN+rVV10's error is 32%, which would miss. The 31 on bare oxides and graphite were 18% off, which passes (rev-vdW-DF2 was 29% off, and misses). The 20 prefactors of desorption were 1.5 decades off, mostly too high, which only just passes, but is no better than guessing one value for all. The 16 free-energy barriers to a first reaction on metals were 26% off, mostly too low, which misses (rev-vdW-DF2 was 26% off, mostly too low, and misses). The 14 free-energy barriers to a layer's decomposition on metals were 51% off, mostly too high, which misses, and is no better than guessing one value for all (rev-vdW-DF2 was 50% off, and misses). The worst was four times too high, in a perfect layer that left its fragments no free site, and 3 more layers gave no value. The 10 chances that a precursor reacts at a collision were 4.2 decades off, too high in 8, which misses, and is no better than guessing one value for all (rev-vdW-DF2 was 4.0 decades off, too high in 8, and misses). About half of those references are our estimates from the dose that saturates a face, whereas the calculation is for its best site. The 12 chances that H₂ or CH₄ reacts at a collision with a metal were 1.6 decades off, too high in 12, which passes (rev-vdW-DF2 was 1.0 decades off, too high in 10, and passes). The 43 full layers' densities were 27% off, which misses. On metals the outcome was right for 42 of 43 molecules that react on heating, and 18 of 27 that leave whole, which misses. Another 5 of its slowest cases hadn't ended. No rate was checked for a precursor of Mo, Ru or Hf, on a native oxide, or for any precursor on a layer.", "definitions": "Energies are electronic ones, in eV, with no zero-point term. A binding energy, a top and a reaction energy count from the surface and the molecule apart, and are negative where they lie lower. A reaction's top is its highest saddle, or what stands in for one, and its products may lie higher still. Its barrier is that top above the whole molecule's bound state, as it's given. No barrier was searched between that state and the gas or a path's start, so the desorption barrier is taken as the binding's size. A reaction's values are those of the site where its path was followed, and its product may lie lower at another. A table of the fastest reaction's rates takes each method's own fastest at each temperature. A star marks what is bound to the surface, and ·H a molecule or ligand that has taken up a hydrogen.", "rates": {"about": "Rates are by transition-state theory, from each named method's energies on r²SCAN+rVV10's structures, with a value for each temperature. The spread is the range of the methods' logarithms. rev-vdW-DF2 and optB88-vdW are close kin, so their agreement shows little. Gases are ideal, with their translation, rigid rotation, symmetry number and spin. Calculated vibrations are r²SCAN+rVV10's harmonic ones, of the whole molecule and of the surface's light atoms that it engages. A small imaginary one counts as real, and any under 50 cm⁻¹ is raised to that. Estimated vibrations come from a rule of ours, which turns a gas's rigid motions into soft vibrations and is fitted to calculated ones, so their prefactors are only typical ones. On 919 calculated states, most of them outside that fit, it misses the free energy's thermal part by 12% on average (about 13-fold in a rate at 280 °C), and by far more with bulky ligands, so it's shifted to match a like calculated state where there is one. Every site is taken to cover 0.2 nm², to match the calculated one, to ignore its neighbours and to trap each molecule that strikes it while it's empty. Desorption follows from that by detailed balance. “At once” marks a constant over kT/h, about 10¹³ s⁻¹, where this theory fails and no spread is given. A reaction's rate is how fast an unreacted site is converted for good, if that were its only reaction. A product can fall back until its by-product leaves, or until a further step uses it up, which is assumed to take a second. Only the time that a site spends unreacted is counted, so a rate can exceed that step's. The rate includes the wait for a molecule, so it can't exceed the collisions, and methods that all reach that limit may still differ on the barrier. Tunnelling, other conformers and a weakly bound molecule's free gliding are left out, so the spread isn't the whole error. These are single steps on an ideal face, and not rates of growth.", "celsius": [150, 250, 350], "pressures_Pa": {"precursor": 10}}, "surfaces": {"NH-covered TiN": {"is": "TiN(111), with a full layer of NH in the places of the next N", "note": "The full, ordered layer is an idealised ending.", "work_function_eV": {"r²SCAN+rVV10": 2.49}}, "HfO₂": {"is": "amorphous HfO₂ with 6.7 OH per nm²", "note": "This is one patch of 1.2 nm² of one glass, whose sites differ from each other and from other patches'.", "slab's_band_edges_from_the_vacuum_eV": {"r²SCAN+rVV10": {"highest_filled": -5.69, "lowest_empty": -1.4}, "HSE06-D3(BJ)": {"highest_filled": -6.39, "lowest_empty": -1.07}}}}, "precursor_on_the_clean_surfaces": {"NH-covered TiN": {"cell": "0.93 nm², 120 atoms before the gas, 3×3 k-points and 540 eV", "whole_molecule": {"held_by": "no bond or hydrogen bond, going by distances", "shortest_distances_Å": {"its N to the face's H": 2.44}, "bader_charge_of_the_bound_molecule_e": 0.01, "binding_energy_eV": {"r²SCAN+rVV10": -0.94, "rev-vdW-DF2": -0.78, "optB88-vdW": -1.11, "spread": "0.33 eV (35%)"}, "vibrations": "calculated", "desorption": {"log10_rate_constant_per_second": {"r²SCAN+rVV10": [9.7, 11.6, 12.9], "rev-vdW-DF2": [11.6, "at once", "at once"], "optB88-vdW": [7.7, 10.0, 11.5], "spread": [3.9, null, null]}}}, "fastest_reaction_by_r²SCAN+rVV10_at_250_C": {"equation": "N–H* + Hf(NMe₂)₄ → N–Hf(NMe₂)₃* + HNMe₂", "doubts": ["Some of these results are doubtful; see the notes after them."], "sort": "exchange of its NMe₂ with the face's N–H", "lengths_at_its_top_Å": {"N–H, parting": 1.28, "H–N, forming": 1.27, "Hf–N, forming": 2.4}, "barrier_eV": {"r²SCAN+rVV10": 0.7, "rev-vdW-DF2": 0.8, "optB88-vdW": 0.82, "spread": "0.12 eV (17%)"}, "the_same_with_the_product_settled_to_a_lower_form_which_the_rates_do_not_use_eV": {"r²SCAN+rVV10": -1.5, "rev-vdW-DF2": -1.23, "optB88-vdW": -1.43, "spread": "0.27 eV (18%)"}, "desorption_barrier_of_the_by_product_eV": "The products lie under 0.1 eV higher apart than where the path ended, which may be a strained state.", "vibrations": "calculated", "notes_on_the_results": {"doubts": ["A neighbouring proton served, and at the path's end its group hasn't got the reacting group's own in return.", "On its path the molecule comes near its periodic image, so the values include that contact."]}}, "log10_rate_of_the_fastest_reaction_per_site_per_second": {"r²SCAN+rVV10": [-3.1, -3.5, -3.7], "rev-vdW-DF2": [-6.2, -6.0, -5.8], "optB88-vdW": [-2.3, -2.8, -3.1], "spread": [3.9, 3.2, 2.7]}}, "HfO₂": {"cell": "1.19 nm², 105 atoms before the gas, 1×1 k-points and 540 eV", "doubts": ["Some of these results are doubtful; see the notes after them."], "whole_molecule": {"held_by": "1 bond between its Hf and the face's O, 1 bond between its N and the face's Hf and 1 hydrogen bond between its N and the face's H", "shortest_distances_Å": {"its Hf to the face's O": 2.13, "its N to the face's Hf": 2.33, "its N to the face's H": 1.88}, "its_most_stretched_bond": "Hf–N, by 11%", "bader_charge_of_the_bound_molecule_e": 0.07, "binding_energy_eV": {"r²SCAN+rVV10": -2.19, "rev-vdW-DF2": -1.83, "optB88-vdW": -2.14, "HSE06-D3(BJ)": -2.18, "ωB97M-V": -2.24, "spread": "0.41 eV (19%)"}, "vibrations": "calculated", "desorption": {"log10_rate_constant_per_second": {"r²SCAN+rVV10": [-2.5, 2.2, 5.5], "rev-vdW-DF2": [1.7, 5.7, 8.3], "optB88-vdW": [-1.9, 2.7, 5.9], "HSE06-D3(BJ)": [-2.4, 2.3, 5.5], "ωB97M-V": [-3.2, 1.7, 5.0], "spread": [4.9, 4.0, 3.3]}}}, "fastest_reaction_by_r²SCAN+rVV10_at_250_C": {"equation": "O–H* + Hf(NMe₂)₄ → O–Hf(NMe₂)₃* + HNMe₂", "doubts": ["Some of these results are doubtful; see the notes after them."], "sort": "exchange of its NMe₂ with the face's O–H", "lengths_at_its_top_Å": {"O–H, parting": 1.1, "H–N, forming": 1.5, "Hf–O, forming": 2.56}, "barrier_eV": {"r²SCAN+rVV10": 0.13, "rev-vdW-DF2": 0.16, "optB88-vdW": 0.12, "HSE06-D3(BJ)": 0.13, "ωB97M-V": 0.11, "spread": "0.05 eV (38%)"}, "desorption_barrier_of_the_by_product_eV": {"r²SCAN+rVV10": 1.08, "rev-vdW-DF2": 0.94, "optB88-vdW": 1.08, "HSE06-D3(BJ)": 0.92, "ωB97M-V": 1.17, "spread": "0.25 eV (23%)"}, "vibrations": "calculated and estimated", "notes_on_the_results": {"doubts": ["Another proposed path, which might be lower, came to nothing in DFT."]}}, "log10_rate_of_the_fastest_reaction_per_site_per_second": {"r²SCAN+rVV10": [4.1, 4.1, 4.0], "rev-vdW-DF2": [4.1, 4.1, 3.9], "optB88-vdW": [4.1, 4.1, 4.0], "HSE06-D3(BJ)": [4.1, 4.1, 4.0], "ωB97M-V": [4.1, 4.1, 4.0], "spread": [0.0, 0.0, 0.1]}, "other_reactions": [{"equation": "Hf(NMe₂)₄ → HfC₈H₂₄N₄(H)*, with what it took from the face in brackets", "no_result": "DFT followed it, but its top, its product or its rate was unsound, so its values are left out. As calculated it wasn't clearly faster than those that are given, though it might be."}, {"equation": "Hf(NMe₂)₄ → Hf(NMe₂)₃* + NMe₂*", "no_result": "DFT followed it, but its top, its product or its rate was unsound, so its values are left out. As calculated it wasn't clearly faster than those that are given, though it might be."}], "notes_on_the_results": {"doubts": ["The face has rearranged under the bound molecule, in that 1 of its Hf–O bonds parted. The binding includes that, and no barrier to it was searched for."]}}}, "comparison": {"about": "These are calculated steps on ideal slabs, and no forecast of whether or where a film grows, even where the methods agree. A rule that we built on such steps called 22 of 50 published cases of selective deposition rightly (44%), where always saying “no selectivity” gets 25. What follows comes from the same states as the rates above. The precursor's uptake is how often an empty site gains it for at least a second. Where the bound molecule stays that long, every collision is assumed to count, less any that a calculated saddle before that state turns back. Otherwise it's the collisions times the chance of its likeliest reaction that leaves its central atom there. It has a range where a product can fall back or carry that atom off, or where the whole molecule, if it ignored its neighbours, would fill most sites but leaves within a second, as the further step that uses that state up takes a second or no time. Where r²SCAN+rVV10 has a by-product leave within that second, its calculated exit is the further step, and gives no range.", "log10_of_the_precursor's_uptake_on_NH-covered TiN_over_that_on_HfO₂": {"r²SCAN+rVV10": [-7.2, -7.5, -7.7], "rev-vdW-DF2": [-10.4, -10.1, -9.7], "optB88-vdW": [-6.5, -6.9, -7.2], "spread": [3.9, 3.2, 2.5]}, "at_250_C": "By r²SCAN+rVV10, on NH-covered TiN the precursor is taken up by reacting (N–H* + Hf(NMe₂)₄ → N–Hf(NMe₂)₃* + HNMe₂), at about 10^-3 s⁻¹. On HfO₂ the precursor is taken up by reacting (O–H* + Hf(NMe₂)₄ → O–Hf(NMe₂)₃* + HNMe₂), at about 10^4 s⁻¹. Its calculated uptake is at least tenfold faster on HfO₂ by all 3 methods."}, "run_times": {"about": "Measured hours of all the calculations that this pair draws on, most of which other records share. A card is a GPU.", "programs": ["dft", "dft", "PET-MAD-S 1.6.0", "simple-dftd3 1.7"], "r²SCAN+rVV10": {"core_hours": 734.52}, "rev-vdW-DF2": {"core_hours": 26.81}, "optB88-vdW": {"core_hours": 42.82}, "HSE06-D3(BJ)": {"core_hours": 3.02, "card_hours": 0.06}, "ωB97M-V": {"core_hours": 8.68, "card_hours": 0.14}, "searches, and other runs": {"core_hours": 112.57, "card_hours": 0.1}}}